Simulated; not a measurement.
{"formula": "Ta5W3", "space_group": "Cmmm", "property": "relaxed structure and formation energy", "method": {"name": "r²SCAN", "program": "dft", "known_error": "On alloys and other crystals with few anions or none in our tests, it missed measured formation enthalpies by 0.05 eV per atom and volumes by 1.5% on average. Its competing phases and elements may have used any of our builds. Put on one zero, their energies agreed within 0.13 meV per atom in nine of ten, but about one magnetic run in fifty ended in another state."}, "notes": ["A learned potential took the relaxation's first steps, and DFT finished it. No distortion of lower symmetry was looked for, except any that an order of spins or orbitals brings, so the crystal may be unstable against one.", "The values with spin–orbit coupling rest on a further run, with no atom moved. All the others leave it out.", "The hull is built from a list of measured and predicted phases of these elements, in the same method. Most of those were relaxed by a learned potential and then loosely by DFT, which in a few left the potential's cell as it was.", "In our tests the cohesive energies of 22 transition metals missed by 0.4 eV per atom on average, and a compound carries its elements' errors in proportion.", "The states at the Fermi level are averaged over about 0.1 eV.", "A label such as Ta1 counts that element's sites, in the structure's order.", "The formation energy is relative to bcc Ta and bcc W."], "caution": "Some of these results are doubtful; see the notes after them.", "values": {"formation_energy_eV_per_atom": -0.066, "energy_above_hull_meV_per_atom": 20, "cohesive_energy_eV_per_atom": 8.03, "band_gap_eV": 0.0, "states_at_fermi_level_per_eV_per_atom": 0.89, "unenhanced_sommerfeld_coefficient_mJ_per_K2_per_mol_of_atoms": 2.11, "density_g_per_cm3": 17.7, "volume_Å3_per_atom": 17.07, "magnetic_order": "none", "formation_energy_with_spin_orbit_eV_per_atom": -0.063, "band_gap_with_spin_orbit_eV": 0.0, "states_at_fermi_level_with_spin_orbit_per_eV_per_atom": 0.93, "dimensions_of_bonding": 3, "is_polar": false, "nearest_neighbours_Å": {"Ta–W": 2.8, "Ta–Ta": 2.81}, "neighbours": {"Ta1": "8 Ta (4 at 2.81 and 4 at 2.83 Å) and 6 W (4 at 3.23 and 2 at 3.25 Å)", "Ta2": "8 Ta (2 at 2.81, 4 at 3.24 and 2 at 3.25 Å) and 6 W at 2.81 Å", "Ta3": "6 W (4 at 2.80 and 2 at 2.81 Å) and 8 Ta (2 at 2.83 and 6 at 3.19 to 3.30 Å)", "W1": "10 Ta (4 at 2.80, 4 at 2.81 and 2 at 3.25 Å) and 4 W at 3.26 Å", "W2": "10 Ta (2 at 2.80, 6 at 2.81 and 2 at 3.23 Å) and 4 W (2 at 3.25 and 2 at 3.26 Å)"}, "lowest_mixture_of_other_formulas": [{"formula": "Ta2W", "space_group": "I4/mmm", "share_of_atoms": 0.75, "formation_energy_eV_per_atom": -0.079, "structure_is_from": "Alexandria"}, {"formula": "TaW", "space_group": "Imma", "share_of_atoms": 0.25, "formation_energy_eV_per_atom": -0.107, "structure_is_from": "OQMD"}], "energy_above_that_mixture_meV_per_atom": 20}, "structure": {"cell": {"a": 6.493, "b": 9.155, "c": 4.596}, "sites": [["Ta", "2a", 0, 0, 0], ["Ta", "4e", 0.25, 0.25, 0], ["Ta", "4h", 0.2545, 0, 0.5], ["W", "2b", 0.5, 0, 0], ["W", "4j", 0, 0.2479, 0.5]], "relaxed_in": "r²SCAN", "before_relaxation": {"source": "a calculated one from the Alexandria database", "space_group": "Cmmm", "cell": {"a": 6.548, "b": 9.208, "c": 4.599}, "sites": [["Ta", "2a", 0, 0, 0], ["Ta", "4e", 0.25, 0.25, 0], ["Ta", "4h", 0.2546, 0, 0.5], ["W", "2b", 0.5, 0, 0], ["W", "4j", 0, 0.2476, 0.5]]}}, "notes_on_the_results": {"notes": ["Another structure of this formula, one from OQMD in space group P4/mmm, lies 18 meV per atom below the crystal. That structure has a formation energy of −0.084 eV per atom and 17.1 Å³ per atom, and is listed with 8 atoms in its primitive cell. On its own mesh of k-points, that structure's gap is zero in r²SCAN.", "No lower state came from starting with parallel or opposed spins."]}, "run_times": {"relaxation_and_ground_state": ["The learned potential PET-MAD, first guess at the structure, which DFT may not use (8 atoms): 11 s on 4 vCPUs (AMD EPYC).", "r²SCAN single point, 18 runs (8 atoms): from 7 s (240 k-points, light settings) to 23 s (240 k-points, spin-polarised, light settings) on 4 vCPUs (AMD EPYC), summing to 3.2 min.", "r²SCAN single point, 5 runs (16 atoms, spin-polarised, light settings): from 11 s (144 k-points) to 17 s (128 k-points) on 16 vCPUs, summing to 64 s.", "r²SCAN relaxation (8 atoms, 256 k-points, 5 steps): 9 s on 16 vCPUs (AMD EPYC).", "r²SCAN single point with band energies (8 atoms, 360 k-points, bands at 260 k-points): 9 s on 16 vCPUs (AMD EPYC).", "r²SCAN single point with density of states (8 atoms, 175 k-points, 1,400-point k-mesh for the density of states): 7 s on 16 vCPUs (AMD EPYC).", "r²SCAN+SOC single point with density of states (8 atoms, 175 k-points, 1,400-point k-mesh for the density of states): 20 s on 16 vCPUs (AMD EPYC).", "Together these used 43 vCPU-minutes."]}}